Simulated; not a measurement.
{"material": "amorphous Al₈₆Hf₇Si₇ oxide", "nominal_atomic_percent": {"Al": 33.46, "Hf": 2.72, "O": 61.09, "Si": 2.72}, "how_its_cells_were_made": "The learned potential PET-MAD-S 1.6 cooled 6 melts of about 102 atoms (starting temperature 3000 to 3500 K) at 67 to 78 K/ps, with its pressure corrected to DFT's, to 45% of their starting temperature, and then to 300 K in a few ps. VASP, in r²SCAN+rVV10 without spin, then relaxed each glass's atoms and volume at 0 K. Springs kept the hot anions from pairing. So fast a quench leaves more disorder than a real glass has, and the composition may really crystallise or unmix.", "cell": "Number 3 of 6. One cell's values scatter about the glass's.", "atoms_in_the_cell": {"Al": 34, "Hf": 3, "O": 61, "Si": 2}, "structure": {"method": "A learned potential's quench, last relaxed in r²SCAN+rVV10 by our DFT code.", "cubic_cell_side_angstrom": 10.279, "positions_angstrom": {"Al": [[3.19, 3.66, 6.32], [9.52, 6.48, 2.31], [0.53, 4.67, 7.03], [4.0, 7.25, 0.28], [4.59, 6.37, 5.54], [6.33, 5.98, 1.07], [9.07, 7.25, 7.56], [6.12, 4.0, 5.42], [7.62, 9.24, 7.05], [1.85, 2.97, 1.61], [0.86, 8.52, 0.83], [7.44, 7.0, 4.73], [9.25, 2.29, 10.03], [1.22, 1.92, 4.41], [7.83, 3.46, 7.57], [0.22, 2.02, 7.06], [9.55, 3.3, 2.29], [6.76, 2.79, 2.4], [1.42, 9.48, 5.82], [2.45, 4.52, 9.27], [9.69, 5.36, 9.99], [2.9, 10.24, 1.8], [5.56, 7.93, 8.27], [0.24, 9.43, 3.37], [4.24, 2.29, 0.17], [2.07, 4.57, 3.95], [8.28, 1.62, 4.8], [4.32, 9.23, 5.81], [1.99, 6.15, 1.58], [5.18, 5.07, 8.33], [0.26, 6.52, 4.89], [6.87, 3.22, 10.1], [0.25, 10.0, 8.53], [5.11, 8.32, 3.06]], "Hf": [[4.47, 1.68, 3.59], [8.19, 8.39, 0.19], [5.79, 1.31, 6.95]], "O": [[8.48, 3.91, 9.44], [5.2, 3.56, 9.54], [2.99, 5.84, 0.04], [4.25, 8.56, 9.33], [0.95, 4.87, 5.27], [8.3, 2.87, 3.38], [1.08, 6.23, 3.19], [4.16, 0.76, 8.14], [6.84, 8.49, 3.72], [0.8, 3.16, 3.2], [10.26, 6.37, 6.73], [7.87, 2.15, 0.88], [2.66, 3.06, 10.28], [3.49, 4.64, 7.88], [9.86, 1.4, 8.69], [2.59, 4.55, 2.22], [7.07, 8.72, 8.82], [0.22, 2.53, 0.94], [6.66, 0.96, 3.51], [4.62, 0.59, 5.29], [9.99, 1.86, 5.33], [5.26, 2.11, 1.59], [5.69, 9.22, 6.95], [6.64, 4.31, 1.32], [5.59, 6.38, 9.68], [5.64, 3.31, 3.81], [8.91, 6.36, 4.04], [1.2, 9.93, 1.88], [5.1, 7.1, 1.77], [7.58, 0.43, 6.13], [3.63, 0.52, 0.24], [7.83, 6.81, 1.4], [8.78, 6.66, 9.17], [4.85, 3.02, 6.35], [2.83, 8.8, 6.5], [4.31, 9.84, 2.77], [9.36, 8.99, 7.59], [7.26, 9.61, 1.46], [3.46, 5.13, 5.14], [9.5, 4.85, 1.51], [8.93, 0.04, 3.64], [4.93, 6.66, 7.24], [0.5, 6.68, 0.63], [2.78, 2.78, 4.69], [1.86, 9.51, 9.22], [1.65, 3.13, 7.07], [9.48, 3.56, 7.12], [0.77, 4.85, 8.9], [7.75, 7.57, 6.36], [6.99, 2.11, 8.47], [9.87, 9.3, 10.09], [9.77, 8.26, 2.2], [6.17, 5.76, 4.87], [1.49, 0.2, 4.32], [6.61, 4.69, 7.34], [7.31, 2.77, 5.87], [2.8, 1.67, 2.37], [4.48, 7.88, 4.63], [2.64, 7.95, 1.29], [0.98, 0.38, 7.01], [0.46, 8.32, 4.84]], "Si": [[3.4, 9.99, 9.1], [7.47, 9.91, 3.02]]}}, "density": {"method": "The volume that VASP's r²SCAN+rVV10 gave after the learned potential's quench.", "known_error": "It was 4% from the measured density (root mean square) in 45 oxide glasses and dense films.", "g_per_cm3": 3.8}, "thermal_conductivity": {"method": "Calculated by the harmonic theory of Allen and Feldman, in r²SCAN+rVV10 without spin, by our plane-wave PAW DFT code. That relaxed the cell's atoms again at its volume, to 0.003 eV/Å, and found its force constants by perturbation theory, at 500 eV and Γ. They were interpolated to 4×4×4 wavevectors, with the long-ranged forces of the Born charges. A mode's diffusivity sums its couplings to the others by the heat flux, and we gave that sum's delta function a Gaussian's standard deviation of 1.5 meV, which is four spacings of the lower half of the modes. The modes have Bose–Einstein statistics, and the structure is frozen at every temperature. Anharmonicity, the long free paths of sound waves, any electrons' heat and a film's interfaces are left out.", "known_error": "It usually reads low, and it failed its check on films. For about 55 bulk oxide glasses at room temperature, it gave a median 0.8 of the measured value, and 0.65 to 1.1 for eight in ten. About a quarter of those were measured as diffusivities, which we multiplied by our own heat capacities. For 19 oxide and nitride films the median was 0.8 too, but that range was 0.5 to 1.6, and it predicted the changes between one laboratory's films no better than assuming none. In–Zn and In–Ga–Zn oxides read 0.45 to 0.75, and no oxide of Hf or Zr could be checked. Other temperatures are nearly unchecked, and the cold values can be much lower still, as Si₃N₄'s was at 100 K.", "at_300_k_w_per_m_k": 1.38, "along_x_y_and_z_at_300_k_w_per_m_k": [1.35, 1.28, 1.51], "by_temperature_w_per_m_k": {"100 K": 0.49, "150 K": 0.803, "200 K": 1.05, "250 K": 1.24, "300 K": 1.38, "400 K": 1.56, "500 K": 1.66, "600 K": 1.72}}, "dielectric_response": {"method": "Perturbation theory in r²SCAN+rVV10 by our DFT code, on a shifted 2×2×2 mesh, with the ions' part from the harmonic modes at Γ. One soft mode can dominate that part in a cell.", "known_error": "These weren't themselves checked against measurements. In 356 oxide cells both constants were a median 2% above those of a method in VASP, whose static constant erred by about 25% against measured oxides. That one was 1.6 to 1.8 times too high for five of nine films with much La or Zr, and only 0.4 to 0.6 of the four highest measured constants, those of Nb₂O₅, SrTa₂O₆, LaLuO₃ and a bismuth borate.", "electronic_dielectric_constant": 2.92, "static_dielectric_constant": 9.96, "mean_born_charges_e": {"Al": 2.8, "Hf": 4.51, "O": -1.9, "Si": 3.39}}, "run_times": ["r²SCAN+rVV10 relaxation, perturbation theory with a field and Allen–Feldman sums in our DFT code (100 atoms): 444 s on 16 vCPUs (AMD EPYC)."]}